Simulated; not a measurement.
{"formula": "CuMoO4", "space_group": "P-1", "property": "band gap", "method": {"name": "HSE06, without phonons or spin–orbit coupling", "program": "dft", "known_error": "In our tests on nine magnetic oxides of copper, HSE06's gap was always wider than the measured one, by 1.4 eV on average."}, "notes": ["Whether the gap is direct is judged in the zone of the magnetic cell, which is twice as large as the crystal's primitive cell and folds its bands.", "Excitations within a partly filled d shell can absorb light far below this gap.", "The remaining notes are on the crystal's structure and ground state.", "A crystal with this formula and space group has been made, but this one began from another, predicted structure, and needn't have the same arrangement of atoms.", "r²SCAN can choose the wrong magnetic order, or give one to a crystal that really has none."], "values": {"band_gap_eV": 3.43, "gap_type": "indirect", "least_direct_gap_eV": 3.54, "sizes_of_the_largest_moments_within_atomic_spheres_μB": {"Cu": 0.75}}, "structure": {"cell": {"a": 5.183, "b": 5.304, "c": 5.775, "alpha": 113.23, "beta": 92.8, "gamma": 96.07}, "sites": [["Cu", "2i", 0.2389, 0.0418, 0.1485], ["Mo", "2i", 0.2418, 0.4452, 0.7951], ["O", "2i", 0.0743, 0.7356, 0.2177], ["O", "2i", 0.159, 0.7697, 0.7995], ["O", "2i", 0.3414, 0.263, 0.4998], ["O", "2i", 0.4005, 0.306, 0.0285]], "relaxed_in": "r²SCAN", "starting_structure": "a calculated one from the Open Quantum Materials Database"}, "ground_state": {"method": "r²SCAN", "program": "dft", "energy_above_hull_meV_per_atom": 28, "band_gap_eV": 1.38, "magnetic_order": "antiferromagnetic"}, "notes_on_the_results": {"notes": ["The remaining notes are on the crystal's structure and ground state.", "The crystal lies 28 meV per atom above another structure of this formula, a measured one (COD 1535336) in space group P-1 too but with its atoms arranged differently."]}, "run_times": {"this_property": ["HSE06 single point with band energies (24 atoms, 32 k-points, bands at 10 k-points, spin-polarised): 92 s on 16 vCPUs (AMD EPYC)."]}}